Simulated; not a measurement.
{"molecule": "Se(SiH3)", "what": "The cross section and rate for the ionisation of (silyl)selenium by electrons, with its polarisability, in the gas", "formula": "H3SeSi", "ligands": {"SiH3": "silyl"}, "about": "Each species is calculated as one molecule in vacuum, in its lowest form found. Molecules are chosen to fill series, and some have never been made.", "series": ["The ions of M(SiH3), in the gas", "The ions of SeX, in the gas"], "method": {"structure": "The lowest form found of the neutral, a doublet, from starts that the learned potential OrbMol-v2 proposed. It was relaxed in ωB97X-D3(BJ), in PySCF.", "cross_section": "The binary-encounter-Bethe (BEB) model of Kim and Rudd (Phys. Rev. A 50, 3954), a formula with no fitted constant, on the binding and kinetic energies of Hartree–Fock orbitals from PySCF 2.15.1. Those are in def2-TZVP. The level with the largest share (95%) of the orbital that ωB97X-D3(BJ)'s ion lacks is moved to ωB97M-V's vertical ionisation energy, as is any that lies above that, and the others keep Hartree–Fock's energies, which are often too deep. The rates depend strongly on those levels, so they're rougher than the peak. It's the total over all the ions that a collision gives, but leaves out excitation followed by autoionisation. Orbitals of like energies are listed together. Atoms beyond Ne have that basis uncontracted, and SBKJC core potentials, after Huo and Kim (Chem. Phys. Lett. 319, 576). Ionisation from those cores is left out.", "on_G₀W₀'s_levels": "The same sum, on ωB97X-D3(BJ)'s orbitals in that basis, with their binding energies from PySCF's G₀W₀ (density-fitted, by analytic continuation), and with no level moved. Each estimates a band of the photoelectron spectrum, without spin–orbit coupling, though beyond about 20 eV a real band often breaks up into satellites. Levels that DFT puts deeper than 40 eV only keep DFT's energies, and are marked so. A level's make-up is Löwdin's, in the free atoms' orbitals. Each spin has levels of its own, which only roughly stand for the ion's multiplets.", "dipole_and_polarisability": "ωB97M-V without its VV10 term, in PySCF, with all electrons in x2c-TZVPPall and diffuse functions. The polarisability is the electronic part alone, from the dipole in small static fields."}, "checks_against_measurements": ["On 13 measured peak cross sections of main-group molecules (etchants, CO2 and halides of Si, Ga, Ge and Sn), BEB on Hartree–Fock's levels is off by a mean of 1.54 Å² (20.6%), and it misses the limits that were set beforehand (20% in values, 50% in their differences, and 85% of those with the right sign). Its mean signed error is -9.8%, and its largest is 3.71 Å². Its differences between related molecules are 38% off, and 10 of the 11 that are clearly not zero have the right sign. On those 13, BEB on G₀W₀'s levels is off by 22.7%, and misses the limits too. On 7 more (alcohols, oxides of nitrogen and C2H2), which are too few to judge, the two are off by 12.5% and 20.6%, or 16.1% and 19.5% with a rough value for SiMe4.", "The rates, and the cross sections away from the peak, aren't checked.", "On 240 measured photoelectron bands up to 20 eV, of 50 small closed-shell molecules with no metal (matched in order), G₀W₀ is off by a mean of 0.24 eV (1.6%) and at most 1.0 eV, which passes the limit of 3% that was set beforehand. On 58 measured first bands of closed shells, many with heavy atoms, G₀W₀ is off by a mean of 0.15 eV (1.3%) and at most 0.5 eV, which passes the limit of 3% that was set beforehand. Radicals' aren't checked.", "On 16 measured polarisabilities (of hydrides, halides, three metallocenes and OsO4), ωB97M-V is off by a mean of 0.31 Å³ (3.6%), which passes the limit of 6% that was set beforehand, as do its trends. It had no case like this one, so this counts as unchecked."], "vertical_ionisation_energy_eV": {"ωB97M-V": 9.3, "PBE0-D3(BJ)": 9.26, "r²SCAN-D4": 9.26, "B2GP-PLYP-D3(BJ)": 9.28, "CCSD(T)": 9.33}, "Hartree–Fock_orbitals_[binding_eV,kinetic_eV,electrons]": [[9.4, 15.2, 1, "moved to the ionisation energy"], [9.9, 15.5, 1], [11.5, 16.0, 2], [12.0, 15.8, 1], [13.7, 14.2, 3], [14.1, 13.9, 1], [19.2, 10.3, 2], [23.5, 10.0, 1], [25.8, 10.6, 1]], "BEB_cross_section_Å²": {"10 eV": 0.0893, "12 eV": 0.583, "15 eV": 1.92, "20 eV": 4.13, "30 eV": 6.85, "50 eV": 8.46, "70 eV": 8.43, "100 eV": 7.76, "200 eV": 5.68, "500 eV": 3.12, "1000 eV": 1.84}, "its_peak": {"eV": 58, "Å²": 8.54}, "BEB_rate_coefficient_for_Maxwellian_electrons_m³_per_s": {"kT = 2 eV": {"value": 3.2e-16, "with_the_methods'_highest_and_lowest_ionisation_energies": [3.2e-16, 3.3e-16]}, "kT = 3 eV": {"value": 2.5e-15, "with_the_methods'_highest_and_lowest_ionisation_energies": [2.5e-15, 2.5e-15]}, "kT = 5 eV": {"value": 1.5e-14, "with_the_methods'_highest_and_lowest_ionisation_energies": [1.5e-14, 1.5e-14]}, "kT = 10 eV": {"value": 7e-14, "with_the_methods'_highest_and_lowest_ionisation_energies": [7e-14, 7e-14]}}, "on_G₀W₀'s_levels": {"G₀W₀_levels_[binding_eV,kinetic_eV,electrons,make-up]": [[9.3, 15.5, 1, "91% Se 4p"], [9.7, 15.8, 1, "91% Se 4p"], [10.7, 16.5, 1, "87% Se 4p"], [11.4, 15.6, 1, "62% Se 4p, 20% Si 3p"], [11.8, 15.8, 1, "63% Se 4p, 20% Si 3p"], [13.1, 14.1, 3, "54% H 1s, 39% Si 3p"], [13.4, 13.9, 1, "49% H 1s, 38% Si 3p"], [17.8, 10.5, 1, "37% H 1s, 37% Si 3s"], [18.0, 10.1, 1, "41% Si 3s, 39% H 1s"], [21.3, 10.3, 1, "72% Se 4s"], [22.3, 10.7, 1, "79% Se 4s"]], "BEB_cross_section_Å²": {"10 eV": 0.115, "12 eV": 0.711, "15 eV": 2.24, "20 eV": 4.62, "30 eV": 7.54, "50 eV": 9.15, "70 eV": 9.06, "100 eV": 8.3, "200 eV": 6.02, "500 eV": 3.3, "1000 eV": 1.94}, "its_peak": {"eV": 56, "Å²": 9.21}, "BEB_rate_coefficient_for_Maxwellian_electrons_m³_per_s": {"kT = 2 eV": 3.8e-16, "kT = 3 eV": 2.9e-15, "kT = 5 eV": 1.7e-14, "kT = 10 eV": 7.8e-14}, "agreement": "Its first level, at 9.27 eV, is 1% above ωB97M-V's vertical ionisation energy without its spin–orbit shift. Its peak is 8% above that on Hartree–Fock's levels, and its rate at kT = 3 eV is 15% above theirs."}, "in_ωB97M-V": {"dipole_moment_D": 0.83, "mean_polarisability_Å³": 8.43}, "atoms_in_ωB97X-D3(BJ)_Å": "Se 0.000 0.000 0.000; Si 1.101 -0.872 1.770; H 1.630 0.197 2.649; H 0.083 -1.671 2.495; H 2.214 -1.744 1.331", "run_times": ["ωB97X-D3(BJ) relaxations of a neutral species, with its vibrations, and its single points in four functionals and with spin–orbit coupling, and its ions at that structure, its Hartree–Fock orbitals and its dipole in small fields, in PySCF (5 atoms): 215 s on 4 vCPUs (AMD EPYC).", "ωB97X-D3(BJ) single points of a neutral and its cation, with the neutral's Hartree–Fock orbitals and G0W0 levels, in PySCF (5 atoms): 41 s on 4 vCPUs (AMD EPYC)."]}